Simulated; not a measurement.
{"case": "Ni in place of Ti at the interface of C49-TiSi₂(021) on Si(110)", "method": "The results below are calculated by density functional theory, and not measured. Each follows the name of its functional. The learned potential PET-MAD relaxed 248 starting structures. From its lowest and undistorted sites, r²SCAN in our DFT code (PAW, 500 eV, Gaussian smearing of 0.1 eV) relaxed 24 to 0.02 eV/Å on a shifted 3×3 k-mesh, and gave the listed sites' values on 5×5. The slab has a dipole correction. Its two ends are held, at the distance that PET-MAD's relaxation or else the clean cell gave, unless r²SCAN's stress across it was over 0.3 GPa and so reset that. HSE06, also in our DFT code, ran on the whole cell at r²SCAN's structures. Its value is its difference from r²SCAN on 3×3, added to r²SCAN's. Taking that on 2×2 instead moves the energies and shifts that are given by up to 0.02 eV. For 4 of HSE06's sites our DFT code warned that a state with a gap or unpaired electrons might lie lower, which wasn't pursued. Band edges are the bulk crystal's in the same functional, placed in the cell by the potential at its atoms. For the lower density, only each region's lowest site, and any undistorted rival of a distorted one, were relaxed again by r²SCAN in a wider cell, with spin where they had it and values on 2×3. The meshes leave a change of under about 0.03 eV between the densities unresolved. A site has spin only where a moment is given. Nothing has spin–orbit coupling.", "check_against_measurements": "This method failed its check against measurements: r²SCAN missed 14 segregation and partition energies at silicides and germanides by 0.46 eV (root mean square), against 0.28 eV for guessing zero, though nearly all of those rest on one study each and about half weren't at equilibrium. Its shifts at the lowest site missed 22 measured changes in the effective barrier, mostly at unknown densities of dopant, by 0.26 eV, against 0.29 eV for guessing no change, and had the right sign for only 11 of the 15 that were 0.1 eV or more. No measurement tested the segregation energy from the semiconductor's interior, which site is lowest, the barriers themselves, or any value in HSE06 or at the lower density.", "numerical_checks": "In 24 cases at contacts, r²SCAN single points in VASP came within 0.08 eV of our DFT code's for one segregation energy each and any shift, and a finer k-mesh moved those by up to 0.04 eV. A longer search found no lower site for that energy but for a form of Se in Si that only a dense sheet can take. A slab thinner by a fifth moved four dopants' energies at one contact by up to 0.07 eV from the semiconductor's interior and 0.13 eV from the metal's.", "limits": "This is one ordered interface at 0 K, with one dopant atom in each cell. It has no steps, dislocations, vacancies, clusters or second phases, which can dominate a real sample, and nothing tests whether so much of the dopant would dissolve.", "interface": "Calculated figures here are r²SCAN's, unless another method is named. C49-TiSi₂ (space group Cmcm, with a = 3.53, b = 13.52 and c = 3.57 Å before straining) is laid with its (021) face on Si(110), and its [−1 0 0] direction along the semiconductor's [0 0 1]. The semiconductor has r²SCAN's own lattice, and the contact is strained to fit it, by +2.9% along that direction and +0.8% across it. That leaves it under a mean tension of 3.5 GPa, which a relaxed film lacks. That stress lowers a dopant's energy inside the contact by about 0.11 eV for each 5 Å³ that it adds, and does the opposite for one that shrinks the crystal. This orientation was picked because it fits a small cell, and needn't be the one in which a real film grows. The Si ends in a plane of 8 Si. The next plane has 1 Si, and the one over it 3 Si. The bonds from the semiconductor to the contact, up to 1.2 times the sum of the covalent radii, are 12 Si–Ti of 2.58 to 3.14 Å and 5 Si–Si of 2.30 to 2.45 Å. The slab has 29 Å of the semiconductor under 16 Å of the contact. The contact's far face is held on the strained crystal's sites, and is bare. Hydrogen closes every bond of the semiconductor's far face. The learned potential PET-MAD searched over where each crystal ends and how the two lie, with single atoms of Ti and Si added or removed, and r²SCAN relaxed 10 of its lowest structures. The lowest of those was taken. Short anneals with that potential then found no lower arrangement of the same atoms. The search may have missed a lower structure, and kept only abrupt ones, so any mixing or further reaction of the two crystals is left out. The structure wasn't compared with a measured one.", "definitions": "The segregation energy is that of the cell with Ni on the lowest site found at the interface, less that with it on the lowest found in one side's interior, both in place of Ti. It is negative where the dopant prefers the interface, which reaches from about 3.8 Å under the boundary to 3.2 Å over it. The boundary is the height at which Si, below, meets C49-TiSi₂. The energies in sites count from that lowest site at the interface. Every cell is neutral and has one dopant, so in an interior too the dopants form a sheet. Its carriers can pass to the other side, 1 to 2 nm away, so that reference isn't a bulk crystal's at a set Fermi level. The shift is the doped cell's barrier for electrons less the clean cell's, from the electrostatic potential at the deep atoms of each side, so that it includes any band bending in the first 1 to 2 nm. The barrier for holes changes by as much the other way. A barrier lies between the Fermi level and a band edge of bulk Si, and is negative where the Fermi level is in that band. Ni was also tried in place of Si or as an interstitial, with DFT only where the potential put that near the lowest. Sites that replace different atoms are compared at the chemical potentials that the crystals Si and TiSi₂ set.", "warnings": ["In r²SCAN the fit leaves C49-TiSi₂ under a mean tension of 3.5 GPa, which can move a misfitting dopant's energy there by tenths of an eV from a relaxed film's.", "Some of these results are doubtful; see the notes after them."], "dopant_density_in_1e14_per_cm2": 1.19, "segregation_energy_eV": {"from the interior of C49-TiSi₂": {"r2SCAN": -1.23, "HSE06": -1.19}}, "electron_barrier_shift_eV": {"r2SCAN": 0.18, "HSE06": 0.23}, "lowest_site_at_the_interface": {"relaxed_in": "r2SCAN", "place": "the third atomic layer of C49-TiSi₂", "sort": "in place of Ti", "height_over_the_boundary_A": 2.1, "neighbours": "6 Si at 2.19 to 2.55 Å and 1 Ti at 3.01 Å", "replaces_atom": 141, "moved_off_that_site_A": 0.8}, "barriers_eV": {"r2SCAN": {"clean": {"for electrons": 0.41, "for holes": 0.37}, "doped": {"for electrons": 0.59, "for holes": 0.19}}, "HSE06": {"clean": {"for electrons": 0.56, "for holes": 0.59}, "doped": {"for electrons": 0.79, "for holes": 0.36}}}, "at_a_lower_density_in_r2SCAN": {"dopant_density_in_1e14_per_cm2": 0.6, "segregation_energy_eV": {"from the interior of C49-TiSi₂": -1.26}, "electron_barrier_shift_eV": 0.1, "neighbours_at_the_interface": "6 Si at 2.19 to 2.53 Å and 1 Ti at 3.01 Å"}, "over_all_sorts_of_site_in_r2SCAN": {"lowest_sort": {"at the interface": "as an interstitial", "inside Si": "as an interstitial", "inside C49-TiSi₂": "as an interstitial"}, "segregation_energy_eV": {"from the interior of Si": -1.49, "from the interior of C49-TiSi₂": -0.2}, "electron_barrier_shift_eV": -0.08}, "sites": [{"relaxed_in": "r2SCAN", "place": "the interior of Si", "sort": "as an interstitial", "height_over_the_boundary_A": -15.5, "neighbours": "6 Si at 2.29 to 2.36 Å", "counts_as_the_interface": false, "energy_eV": {"r2SCAN": 0.95}}, {"relaxed_in": "r2SCAN", "place": "the interior of Si", "sort": "as an interstitial", "height_over_the_boundary_A": -14.3, "neighbours": "6 Si at 2.29 to 2.36 Å", "counts_as_the_interface": false, "energy_eV": {"r2SCAN": 0.96}}, {"relaxed_in": "r2SCAN", "place": "the interface", "sort": "as an interstitial", "height_over_the_boundary_A": -0.6, "neighbours": "8 Si at 2.24 to 2.89 Å and 2 Ti at 2.86 to 3.12 Å", "counts_as_the_interface": true, "energy_eV": {"r2SCAN": -0.54, "HSE06": -0.53}, "electron_barrier_shift_eV": {"r2SCAN": -0.08, "HSE06": -0.09}}, {"relaxed_in": "r2SCAN", "place": "the interface", "sort": "as an interstitial", "height_over_the_boundary_A": -0.5, "neighbours": "6 Si at 2.38 to 2.53 Å and 2 Ti at 2.52 to 3.10 Å", "counts_as_the_interface": true, "energy_eV": {"r2SCAN": -0.54}, "electron_barrier_shift_eV": {"r2SCAN": -0.03}}, {"relaxed_in": "r2SCAN", "place": "the third atomic layer of C49-TiSi₂", "sort": "in place of Ti", "height_over_the_boundary_A": 1.4, "neighbours": "6 Si at 2.27 to 2.50 Å and 3 Ti at 2.81 to 3.29 Å", "replaces_atom": 142, "moved_off_that_site_A": 0.8, "largest_move_of_another_atom_A": 0.9, "counts_as_the_interface": true, "energy_eV": {"r2SCAN": 0.19}, "electron_barrier_shift_eV": {"r2SCAN": -0.01}}, {"relaxed_in": "r2SCAN", "place": "the third atomic layer of C49-TiSi₂", "sort": "in place of Ti", "height_over_the_boundary_A": 1.7, "neighbours": "8 Si at 2.38 to 2.77 Å", "replaces_atom": 165, "counts_as_the_interface": true, "energy_eV": {"r2SCAN": 0.0, "HSE06": 0.0}, "electron_barrier_shift_eV": {"r2SCAN": -0.02, "HSE06": -0.02}}, {"relaxed_in": "r2SCAN", "place": "the third atomic layer of C49-TiSi₂", "sort": "in place of Ti", "height_over_the_boundary_A": 2.1, "neighbours": "6 Si at 2.19 to 2.55 Å and 1 Ti at 3.01 Å", "replaces_atom": 141, "moved_off_that_site_A": 0.8, "counts_as_the_interface": true, "energy_eV": {"r2SCAN": 0.0, "HSE06": 0.0}, "electron_barrier_shift_eV": {"r2SCAN": 0.18, "HSE06": 0.23}}, {"relaxed_in": "r2SCAN", "place": "the third atomic layer of C49-TiSi₂", "sort": "in place of Ti", "height_over_the_boundary_A": 2.3, "neighbours": "7 Si at 2.25 to 2.91 Å and 2 Ti at 2.94 to 3.01 Å", "replaces_atom": 142, "moved_off_that_site_A": 0.7, "counts_as_the_interface": true, "energy_eV": {"r2SCAN": 0.0}, "electron_barrier_shift_eV": {"r2SCAN": 0.04}}, {"relaxed_in": "r2SCAN", "place": "the interior of C49-TiSi₂", "sort": "in place of Ti", "height_over_the_boundary_A": 7.5, "neighbours": "7 Si at 2.18 to 2.96 Å and 1 Ti at 3.11 Å", "replaces_atom": 177, "moved_off_that_site_A": 0.7, "counts_as_the_interface": false, "energy_eV": {"r2SCAN": 1.23}}, {"relaxed_in": "r2SCAN", "place": "the interior of C49-TiSi₂", "sort": "in place of Ti", "height_over_the_boundary_A": 8.1, "neighbours": "8 Si at 2.22 to 2.87 Å and 1 Ti at 3.09 Å", "replaces_atom": 177, "moved_off_that_site_A": 0.8, "counts_as_the_interface": false, "energy_eV": {"r2SCAN": 1.23, "HSE06": 1.19}}, {"relaxed_in": "r2SCAN", "place": "the interior of C49-TiSi₂", "sort": "as an interstitial", "height_over_the_boundary_A": 9.0, "neighbours": "5 Si at 2.14 to 2.18 Å and 5 Ti at 2.76 to 2.88 Å", "counts_as_the_interface": false, "energy_eV": {"r2SCAN": -0.31}}, {"relaxed_in": "r2SCAN", "place": "the interior of C49-TiSi₂", "sort": "as an interstitial", "height_over_the_boundary_A": 9.9, "neighbours": "5 Si at 2.14 to 2.18 Å and 5 Ti at 2.78 to 2.86 Å", "counts_as_the_interface": false, "energy_eV": {"r2SCAN": -0.34}}], "change_in_an_electrons_potential_energy": {"about": "In r²SCAN, with the dopant on that lowest site: the median over the other atoms in slices of 4 Å, against the deep atoms of Si.", "height_over_the_boundary_A": [-30, -27, -22, -17, -13, -9, -6, -2, 2, 6, 10, 14, 16], "eV": [0.0, 0.0, 0.0, 0.0, 0.0, 0.0, 0.01, 0.06, -0.14, -0.16, -0.18, -0.19, -0.19]}, "structures": {"about": "Cartesian positions in Å, both relaxed in r²SCAN. The doped one has the lowest site at the interface, and began from PET-MAD's relaxed structure. Atoms count from 1.", "cell": [[7.6993, 5.4442, 0.0], [-7.6993, 5.4442, 0.0], [0.0, 0.0, 60.3723]], "boundary_z": 37.36, "held_atoms": [1, 2, 3, 4, 13, 14, 15, 16, 25, 26, 27, 28, 37, 38, 39, 40, 49, 50, 51, 52, 53, 54, 55, 56, 190, 191, 193, 194, 208, 209, 211, 212, 226, 227, 229, 230], "clean": ["Si -1.937 8.172 7.717", "Si -3.861 4.068 7.717", "Si 7.688 5.440 9.626", "Si -1.936 6.799 9.626", "Si 1.914 2.717 11.548", "Si -0.011 9.523 11.548", "Si 3.839 5.439 13.472", "Si 1.914 1.356 13.472", "Si -1.936 2.718 15.397", "Si 3.839 4.078 15.397", "Si -0.010 5.439 17.322", "Si 5.764 6.801 17.322", "Si 1.913 2.728 7.717", "Si -0.012 9.512 7.717", "Si 3.838 5.440 9.626", "Si 1.913 1.355 9.626", "Si -1.936 2.718 11.548", "Si 3.838 4.078 11.548", "Si -0.011 5.439 13.473", "Si 5.763 6.801 13.472", "Si 1.914 8.162 15.396", "Si -0.011 4.079 15.397", "Si -3.860 5.440 17.321", "Si 1.914 6.800 17.321", "Si 1.913 8.172 7.717", "Si -0.012 4.067 7.717", "Si -3.861 5.440 9.626", "Si 1.913 6.799 9.626", "Si -1.936 8.162 11.548", "Si -3.861 4.078 11.548", "Si 7.688 5.439 13.471", "Si -1.936 6.801 13.472", "Si 1.914 2.718 15.397", "Si -0.011 9.523 15.396", "Si 3.839 5.439 17.322", "Si 1.914 1.357 17.322", "Si -1.937 2.728 7.717", "Si 3.838 4.068 7.717", "Si -0.011 5.440 9.626", "Si 5.763 6.800 9.626", "Si 1.914 8.162 11.548", "Si -0.011 4.078 11.548", "Si -3.861 5.439 13.472", "Si 1.914 6.801 13.472", "Si -1.935 8.162 15.397", "Si -3.860 4.079 15.397", "Si 7.689 5.440 17.320", "Si -1.935 6.801 17.322", "H -1.936 7.305 6.500", "H -3.862 4.935 6.500", "H 1.913 1.861 6.501", "H -0.012 10.379 6.500", "H 1.913 7.305 6.500", "H -0.012 4.935 6.501", "H -1.936 1.861 6.501", "H 3.838 4.935 6.501", "Si 1.914 8.162 19.245", "Si -0.010 4.079 19.248", "Si -3.860 5.440 21.171", "Si 1.915 6.800 21.169", "Si -1.934 8.161 23.096", "Si -3.860 4.079 23.096", "Si 7.689 5.441 25.011", "Si -1.935 6.800 25.022", "Si 1.916 2.719 26.953", "Si -0.009 9.522 26.929", "Si 3.842 5.436 28.877", "Si 1.915 1.363 28.883", "Si -1.944 2.722 30.797", "Si 3.851 4.063 30.800", "Si -1.935 8.162 19.246", "Si -3.860 4.079 19.246", "Si 7.689 5.440 21.167", "Si -1.935 6.800 21.171", "Si 1.915 2.718 23.099", "Si -0.010 9.523 23.089", "Si 3.841 5.439 25.023", "Si 1.915 1.358 25.025", "Si -1.938 2.720 26.947", "Si 3.841 4.078 26.949", "Si -0.011 5.435 28.881", "Si 5.762 6.803 28.871", "Si 1.909 8.163 30.771", "Si -0.017 4.080 30.818", "Si -1.935 2.718 19.246", "Si 3.840 4.079 19.247", "Si -0.010 5.439 21.173", "Si 5.764 6.801 21.171", "Si 1.915 8.162 23.092", "Si -0.010 4.079 23.099", "Si -3.861 5.440 25.021", "Si 1.915 6.799 25.016", "Si -1.934 8.160 26.947", "Si -3.862 4.082 26.947", "Si 7.690 5.448 28.841", "Si -1.933 6.797 28.873", "Si 1.913 2.721 30.821", "Si -0.007 9.532 30.751", "Si 1.915 2.718 19.247", "Si -0.010 9.523 19.244", "Si 3.840 5.439 21.172", "Si 1.915 1.357 21.173", "Si -1.935 2.718 23.096", "Si 3.840 4.078 23.097", "Si -0.010 5.439 25.026", "Si 5.764 6.802 25.021", "Si 1.916 8.160 26.937", "Si -0.010 4.077 26.953", "Si -3.863 5.441 28.875", "Si 1.915 6.795 28.858", "Si -1.920 8.156 30.798", "Si -3.868 4.080 30.800", "Si -0.016 5.416 32.767", "Si -1.931 1.365 32.726", "Si 1.970 8.216 34.485", "Si 0.027 4.072 34.738", "Si -3.828 5.177 36.768", "Si 1.849 7.325 36.621", "Si -3.853 5.446 32.722", "Si 1.914 6.763 32.666", "Si -2.017 8.195 34.639", "Si -3.829 4.114 34.658", "Si 0.054 10.661 36.359", "Si -2.172 6.932 36.632", "Si -0.839 9.582 38.281", "Si 3.836 5.439 32.712", "Si 1.926 1.373 32.760", "Si -1.928 2.738 34.653", "Si 3.776 4.157 34.702", "Si 0.058 5.795 36.368", "Si -1.783 1.261 36.507", "Si -0.927 5.861 38.452", "Si -0.009 0.020 32.652", "Si -1.951 6.802 32.733", "Si 1.923 2.638 34.775", "Si -0.028 9.418 34.446", "Si 3.695 5.748 36.577", "Si -5.761 6.617 36.711", "Si -0.884 2.389 38.343", "Si 3.460 3.811 37.837", "Ti -5.907 4.203 38.712", "Ti -2.708 4.162 39.197", "Si 3.177 4.163 40.140", "Si -0.045 4.115 39.810", "Ti -4.298 4.145 41.910", "Ti -1.010 4.147 42.243", "Si 5.409 4.145 40.952", "Si 4.766 4.153 43.231", "Si 1.624 4.154 42.867", "Si 0.838 9.595 41.258", "Si -0.685 9.585 44.054", "Si -5.241 4.147 44.416", "Ti 1.734 5.842 38.792", "Ti 5.031 5.885 39.145", "Si -4.489 6.006 39.908", "Si -0.051 0.528 39.714", "Ti 3.397 5.990 41.942", "Ti 6.713 5.953 42.242", "Si -2.392 5.982 40.961", "Si -2.950 5.960 43.251", "Si -6.068 5.946 42.853", "Si 0.809 5.967 41.312", "Si -0.700 5.972 44.057", "Si 2.452 5.966 44.427", "Ti 1.697 2.385 38.980", "Ti -2.565 7.814 39.154", "Si 3.210 7.746 39.802", "Si 0.053 7.771 39.653", "Ti -4.312 7.763 41.951", "Ti -0.957 7.783 42.200", "Si -2.394 2.307 40.921", "Si -2.949 2.338 43.232", "Si 1.637 7.789 42.833", "Si 0.769 2.312 41.362", "Si -0.705 2.331 44.064", "Si 2.441 2.332 44.429", "Ti -2.641 4.148 45.071", "Ti 0.670 4.152 45.345", "Si -1.275 9.592 46.350", "Si 3.281 4.152 45.997", "Ti -0.986 4.150 48.174", "Ti 2.315 4.150 48.453", "Si 0.960 9.592 47.187", "Si 0.353 9.594 49.489", "Si 4.948 4.151 49.139", "Si -3.594 4.150 47.578", "Ti 0.708 4.150 51.285", "Ti 3.945 4.150 51.566", "Si -5.113 4.150 50.340", "Si -5.576 4.150 52.676", "Si -1.013 9.594 52.303", "Si -1.942 4.149 50.745", "Si -3.331 4.150 53.500", "Si -0.195 4.150 53.872", "Ti 5.056 5.967 45.069", "Ti 0.673 0.514 45.343", "Si -1.281 5.969 46.355", "Si -4.418 5.962 45.999", "Ti 6.713 5.965 48.174", "Ti -5.383 5.964 48.455", "Si 0.956 5.967 47.187", "Si 0.351 5.966 49.490", "Si -2.754 5.965 49.140", "Si 4.107 5.963 47.577", "Ti 0.708 0.521 51.285", "Ti -3.752 5.963 51.568", "Si 2.586 5.966 50.338", "Si 2.124 5.965 52.676", "Si -1.013 5.965 52.303", "Si 5.756 5.965 50.746", "Si 4.368 5.965 53.500", "Si -0.195 0.521 53.872", "Ti -2.647 7.779 45.061", "Ti 0.677 7.780 45.339", "Si -1.287 2.333 46.361", "Si 3.283 7.781 45.998", "Ti -0.986 7.781 48.173", "Ti 2.317 7.780 48.454", "Si 0.953 2.332 47.187", "Si 0.351 2.336 49.490", "Si -2.751 2.336 49.141", "Si -3.595 7.779 47.579", "Ti 0.707 7.780 51.285", "Ti 3.947 7.779 51.566", "Si 2.587 2.335 50.339", "Si 2.124 2.336 52.676", "Si -1.013 2.336 52.303", "Si -1.943 7.779 50.749", "Si -3.331 7.780 53.500", "Si -0.195 7.780 53.872"], "doped": ["Si -1.937 8.172 7.655", "Si -3.861 4.068 7.655", "Si 7.688 5.440 9.564", "Si -1.936 6.799 9.564", "Si 1.915 2.717 11.486", "Si -0.010 9.522 11.486", "Si 3.841 5.439 13.411", "Si 1.916 1.356 13.411", "Si -1.932 2.717 15.336", "Si 3.842 4.078 15.336", "Si -0.006 5.439 17.261", "Si 5.768 6.800 17.260", "Si 1.913 2.728 7.655", "Si -0.012 9.512 7.655", "Si 3.838 5.440 9.564", "Si 1.913 1.355 9.564", "Si -1.935 2.717 11.487", "Si 3.840 4.078 11.486", "Si -0.009 5.439 13.411", "Si 5.766 6.800 13.411", "Si 1.917 8.161 15.335", "Si -0.008 4.078 15.336", "Si -3.856 5.439 17.261", "Si 1.919 6.800 17.260", "Si 1.913 8.172 7.655", "Si -0.012 4.067 7.655", "Si -3.861 5.440 9.564", "Si 1.913 6.799 9.564", "Si -1.935 8.161 11.486", "Si -3.860 4.078 11.486", "Si 7.690 5.439 13.410", "Si -1.934 6.800 13.411", "Si 1.917 2.717 15.336", "Si -0.008 9.522 15.335", "Si 3.843 5.439 17.261", "Si 1.918 1.356 17.261", "Si -1.937 2.728 7.655", "Si 3.838 4.068 7.655", "Si -0.011 5.440 9.564", "Si 5.763 6.800 9.564", "Si 1.915 8.161 11.486", "Si -0.010 4.078 11.487", "Si -3.859 5.439 13.411", "Si 1.916 6.800 13.411", "Si -1.932 8.161 15.336", "Si -3.857 4.078 15.336", "Si 7.693 5.439 17.259", "Si -1.931 6.800 17.261", "H -1.936 7.305 6.439", "H -3.862 4.935 6.438", "H 1.913 1.861 6.439", "H -0.012 10.379 6.438", "H 1.913 7.305 6.438", "H -0.012 4.935 6.439", "H -1.936 1.861 6.439", "H 3.838 4.935 6.439", "Si 1.920 8.161 19.185", "Si -0.005 4.078 19.187", "Si -3.854 5.439 21.111", "Si 1.921 6.800 21.110", "Si -1.927 8.161 23.036", "Si -3.853 4.079 23.036", "Si 7.698 5.440 24.951", "Si -1.927 6.799 24.962", "Si 1.926 2.718 26.891", "Si 0.000 9.521 26.870", "Si 3.854 5.439 28.813", "Si 1.925 1.359 28.818", "Si -1.928 2.724 30.738", "Si 3.856 4.064 30.732", "Si -1.930 8.161 19.186", "Si -3.855 4.078 19.186", "Si 7.695 5.440 21.107", "Si -1.929 6.800 21.111", "Si 1.922 2.718 23.037", "Si -0.003 9.522 23.029", "Si 3.849 5.439 24.961", "Si 1.923 1.357 24.963", "Si -1.927 2.720 26.886", "Si 3.851 4.078 26.887", "Si 0.000 5.437 28.819", "Si 5.775 6.804 28.811", "Si 1.922 8.162 30.728", "Si 0.001 4.083 30.753", "Si -1.930 2.717 19.186", "Si 3.845 4.078 19.186", "Si -0.004 5.439 21.112", "Si 5.771 6.801 21.111", "Si 1.922 8.161 23.035", "Si -0.003 4.079 23.038", "Si -3.852 5.440 24.962", "Si 1.924 6.800 24.960", "Si -1.925 8.160 26.887", "Si -3.852 4.081 26.889", "Si 7.700 5.444 28.783", "Si -1.923 6.799 28.815", "Si 1.926 2.719 30.749", "Si 0.005 9.530 30.696", "Si 1.920 2.717 19.186", "Si -0.005 9.522 19.183", "Si 3.846 5.439 21.111", "Si 1.921 1.357 21.111", "Si -1.928 2.718 23.036", "Si 3.847 4.078 23.036", "Si -0.001 5.439 24.965", "Si 5.773 6.801 24.961", "Si 1.925 8.161 26.884", "Si 0.000 4.078 26.892", "Si -3.851 5.440 28.818", "Si 1.926 6.797 28.809", "Si -1.911 8.156 30.742", "Si -3.854 4.080 30.746", "Si 0.004 5.420 32.703", "Si -1.928 1.347 32.653", "Si 1.986 8.230 34.504", "Si 0.017 4.012 34.624", "Si -3.768 5.274 36.727", "Si 1.858 7.063 36.505", "Si -3.844 5.443 32.671", "Si 1.928 6.789 32.648", "Si -1.958 8.202 34.562", "Si -3.814 4.145 34.637", "Si 0.065 10.741 36.313", "Si -2.090 6.952 36.544", "Si -0.626 9.619 38.274", "Si 3.839 5.439 32.644", "Si 1.944 1.378 32.688", "Si -1.951 2.732 34.562", "Si 3.812 4.113 34.597", "Si 0.031 5.653 36.292", "Si -1.786 1.301 36.429", "Si -0.882 5.883 38.408", "Si 0.014 0.022 32.595", "Si -1.930 6.793 32.672", "Si 1.942 2.632 34.704", "Si 0.000 9.459 34.418", "Si 3.755 5.649 36.477", "Si -5.728 6.656 36.647", "Si -0.850 2.356 38.324", "Si 3.567 3.765 37.798", "Ni -6.073 4.250 39.464", "Ti -2.744 4.159 39.121", "Si 3.239 4.162 40.097", "Si -0.057 4.117 39.769", "Ti -4.326 4.149 41.916", "Ti -1.028 4.146 42.222", "Si 5.446 4.147 40.950", "Si 4.758 4.152 43.219", "Si 1.618 4.157 42.854", "Si 0.757 9.598 41.471", "Si -0.697 9.585 44.059", "Si -5.250 4.149 44.425", "Ti 1.769 5.790 38.742", "Ti 5.092 5.877 39.117", "Si -4.535 5.968 39.841", "Si -0.025 0.552 39.763", "Ti 3.396 5.992 41.921", "Ti 6.696 5.977 42.256", "Si -2.429 5.971 40.921", "Si -2.953 5.957 43.228", "Si -6.074 5.980 42.875", "Si 0.817 5.955 41.284", "Si -0.704 5.960 44.048", "Si 2.453 5.961 44.427", "Ti 1.720 2.431 38.935", "Ti -2.463 7.829 39.126", "Si 3.101 7.804 39.734", "Si 0.174 7.771 39.639", "Ti -4.315 7.765 41.925", "Ti -0.962 7.759 42.199", "Si -2.462 2.320 40.889", "Si -2.954 2.345 43.216", "Si 1.635 7.758 42.853", "Si 0.772 2.331 41.340", "Si -0.710 2.344 44.060", "Si 2.440 2.345 44.426", "Ti -2.649 4.149 45.071", "Ti 0.668 4.154 45.344", "Si -1.286 9.592 46.354", "Si 3.280 4.152 45.998", "Ti -0.990 4.151 48.177", "Ti 2.313 4.151 48.456", "Si 0.953 9.593 47.188", "Si 0.348 9.593 49.491", "Si 4.944 4.150 49.139", "Si -3.599 4.152 47.578", "Ti 0.706 4.151 51.286", "Ti 3.942 4.151 51.567", "Si -5.115 4.150 50.339", "Si -5.576 4.150 52.676", "Si -1.013 9.594 52.304", "Si -1.946 4.151 50.747", "Si -3.331 4.150 53.500", "Si -0.195 4.150 53.872", "Ti 5.052 5.971 45.069", "Ti 0.668 0.524 45.354", "Si -1.285 5.967 46.348", "Si -4.425 5.965 45.999", "Ti 6.710 5.966 48.177", "Ti -5.388 5.967 48.459", "Si 0.950 5.966 47.188", "Si 0.348 5.966 49.491", "Si -2.757 5.965 49.140", "Si 4.102 5.966 47.576", "Ti 0.706 0.520 51.287", "Ti -3.757 5.965 51.569", "Si 2.583 5.966 50.339", "Si 2.124 5.965 52.676", "Si -1.013 5.965 52.304", "Si 5.752 5.967 50.748", "Si 4.368 5.965 53.500", "Si -0.195 0.521 53.872", "Ti -2.651 7.777 45.056", "Ti 0.672 7.772 45.347", "Si -1.292 2.338 46.359", "Si 3.278 7.780 45.999", "Ti -0.990 7.778 48.175", "Ti 2.312 7.779 48.458", "Si 0.949 2.337 47.189", "Si 0.348 2.337 49.492", "Si -2.755 2.336 49.142", "Si -3.598 7.779 47.575", "Ti 0.704 7.780 51.287", "Ti 3.941 7.779 51.567", "Si 2.586 2.336 50.339", "Si 2.124 2.336 52.676", "Si -1.013 2.336 52.304", "Si -1.948 7.780 50.749", "Si -3.331 7.780 53.500", "Si -0.195 7.780 53.872"]}, "notes_on_the_results": {"warnings": ["At the interface r²SCAN puts Ni 0.54 eV lower as an interstitial, so the main values aren't those of its lowest site.", "In r²SCAN a site in the third atomic layer of C49-TiSi₂ is only 0.00 eV over the interface's lowest and gives a shift of +0.04 eV, so the shift hangs on which is taken.", "In r²SCAN a site in the third atomic layer of C49-TiSi₂ is only 0.00 eV over the interface's lowest and gives a shift of −0.02 eV, so the shift hangs on which is taken.", "Inside C49-TiSi₂, r²SCAN puts Ni 1.57 eV lower as an interstitial, so the main value from there isn't counted from its lowest site."]}, "run_times": ["r²SCAN relaxation in our DFT code, 2 runs (230 atoms): 370 to 1,048 s each on 16 vCPUs (AMD EPYC).", "search of the dopant's sites with the learned potential PET-MAD (230 atoms): 967 s on 16 vCPUs (AMD EPYC).", "r²SCAN relaxation in our DFT code, 29 runs (230 to 460 atoms): 460 to 1,219 s each on 32 vCPUs (AMD EPYC).", "r²SCAN single point in our DFT code, 25 runs (2 to 231 atoms): 3 to 922 s each on 16 vCPUs (AMD EPYC).", "HSE06 single point in our DFT code, 5 runs (230 to 231 atoms): 365 to 594 s each on 60 vCPUs (AMD EPYC, Intel Xeon).", "HSE06 single point in our DFT code, 5 runs (230 to 231 atoms): 208 to 268 s each on 32 vCPUs (AMD EPYC).", "HSE06 single point in our DFT code (2 atoms): 7 s on 16 vCPUs (AMD EPYC).", "HSE06 single point in our DFT code (6 atoms): 89 s on 16 vCPUs (AMD EPYC).", "r²SCAN single point in our DFT code, 4 runs (460 atoms): 455 to 575 s each on 32 vCPUs (AMD EPYC).", "r²SCAN band edges of a bulk crystal in our DFT code, 2 runs (2 atoms): 5 s each on 16 vCPUs (AMD EPYC).", "HSE06 band edges of a bulk crystal in our DFT code (2 atoms): 7 s on 16 vCPUs (AMD EPYC)."]}